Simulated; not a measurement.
{"formula": "NaHoS2", "space_group": "R-3m", "property": "elastic stiffness", "method": {"name": "r²SCAN, from the stresses under strains of about 1% with the atoms relaxed, at 0 K", "program": "our DFT code", "known_error": "In our tests of r²SCAN on semiconductors and insulators without moments, the bulk modulus was typically 6% from the measured one (167 crystals), and the shear modulus 4%, mostly too high (57)."}, "notes": ["The constants are the independent ones, in Voigt's notation, with x along a and y in the plane of a and b.", "The first three moduli are a polycrystal's, as Hill's means of Reuss's and Voigt's bounds, and they give the sound speeds and the Debye temperature. The hydrostatic bulk modulus is a single crystal's, in the limit of zero pressure. The minimum conductivity is Cahill's estimate of what vibrations alone would carry in the same solid fully disordered, at high temperature, and isn't the crystal's.", "An elastically stable crystal can still have unstable vibrations.", "With 4f held in the core, any softening from those electrons' order or their response to a strain is left out. In our tests on 19 such crystals of trivalent lanthanides, eight of them elements, the bulk modulus was typically 4% from the measured one.", "The remaining notes are on the crystal's structure and ground state.", "Ho is calculated as trivalent, with its 4f electrons held in the core, so their moment and levels are left out. Its PAW file is pslibrary's, regenerated with an added f projector that was set by agreement with VASP.", "The gap in r²SCAN is usually too narrow, but the 4f levels that are left out, above all Pr's and Tb's, can really lie inside a wide gap, and make the real one narrower still."], "caution": "The crystal's structure or ground state is in some doubt; see the notes after the results.", "structure": {"cell": {"a": 3.949, "c": 19.832}, "sites": [["Na", "3a", 0, 0, 0], ["Ho", "3b", 0, 0, 0.5], ["S", "6c", 0, 0, 0.2424]], "relaxed_in": "r²SCAN", "starting_structure": "a measured one from the Crystallography Open Database"}, "values": {"bulk_modulus_GPa": 50.8, "shear_modulus_GPa": 34.6, "young_modulus_GPa": 84.6, "poisson_ratio": 0.22, "elastically_stable": true, "elastic_constants_GPa": {"C11": 119, "C12": 29.6, "C13": 24.9, "C33": 73.7, "C44": 28.5, "C14": 4.9}, "density_g_per_cm3": 4.69, "hydrostatic_bulk_modulus_GPa": 49.4, "bulk_modulus_bounds_GPa": [49.4, 52.3], "shear_modulus_bounds_GPa": [33.4, 35.8], "universal_anisotropy_index": 0.41, "bulk_over_shear_modulus": 1.47, "young_moduli_along_x_y_z_GPa": [105, 105, 65.3], "linear_compressibilities_along_x_y_z_per_TPa": [5.03, 5.03, 10.2], "longitudinal_sound_speed_km_per_s": 4.55, "transverse_sound_speed_km_per_s": 2.72, "mean_sound_speed_km_per_s": 3.01, "debye_temperature_K": 318, "minimum_lattice_thermal_conductivity_W_per_m_K": 0.7}, "ground_state": {"method": "r²SCAN", "program": "our DFT code", "energy_above_hull_meV_per_atom": 0, "magnetic_order_without_4f_moments": "none"}, "notes_on_the_results": {"notes": ["The remaining notes are on the crystal's structure and ground state.", "Learned potentials relaxed some other structures of this formula and put them higher, and DFT didn't calculate them, so one may still be lower."]}, "run_times": {"this_property": ["Our DFT code, r²SCAN relaxation in a fixed cell for the elastic constants, 5 runs (4 atoms, 242 k-points): from 6 s (1 step) to 16 s (3 steps) on 4 vCPUs (AMD EPYC), summing to 57 s."]}}